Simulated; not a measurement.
{"formula": "Y3Ni2Zn", "space_group": "P4/mmm", "property": "plasma frequency and Fermi velocity", "method": {"name": "r²SCAN", "program": "The DFT code and BoltzTraP2 26.3.1", "known_error": "In our tests on 28 metals, its plasma frequencies missed the measured ones by 13% in the median and were mostly too high, most of all in the magnets Fe and FeSn, at 1.7 and 2.6 times the measured."}, "notes": ["BoltzTraP2 interpolated the bands from 1050 irreducible k-points. The sums over the Fermi surface are at 300 K, without spin–orbit coupling. The plasma frequency is Drude's, unscreened. All electrons are taken to have one mean free path λ, which isn't calculated. Correlations that make electrons heavier are left out."], "values": {"plasma_frequency_eV": 4.44, "rms_fermi_velocity_1e5_m_per_s": 4.68, "resistivity_times_mean_free_path_1e-16_ohm_m2": 12.4, "lowest_plasma_frequency_eV": 3.04, "highest_plasma_frequency_eV": 4.99, "resistivity_times_mean_free_path_along_best_axis_1e-16_ohm_m2": 10.0, "resistivity_times_mean_free_path_along_worst_axis_1e-16_ohm_m2": 23.1}, "structure": {"cell": {"a": 3.432, "c": 10.305}, "sites": [["Y", "1a", 0, 0, 0], ["Y", "2g", 0, 0, 0.3196], ["Ni", "2h", 0.5, 0.5, 0.1627], ["Zn", "1d", 0.5, 0.5, 0.5]], "relaxed_in": "r²SCAN", "starting_structure": "a calculated one from the Alexandria database"}, "ground_state": {"method": "r²SCAN", "program": "dft", "energy_above_hull_meV_per_atom": 42, "magnetic_order": "none"}, "notes_on_the_results": {"notes": ["The plasma frequency is 4.99 eV in the ab plane and 3.04 along c, with a root mean square of 4.44. On their own k-mesh, these sums have 0.70 states per eV and atom at the Fermi level.", "The resistivity times λ is 10.0 × 10⁻¹⁶ Ω m² in the ab plane and 23.1 along c, with a harmonic mean of 12.4."]}, "run_times": {"this_property": ["r²SCAN single point with band energies, 2 runs (6 atoms, 384 k-points): 11 s (bands at 72 k-points) and 14 s (bands at 180 k-points) on 4 vCPUs (AMD EPYC).", "r²SCAN single point with band energies, 5 runs (6 atoms, 384 k-points): from 7 s (bands at 320 k-points) to 14 s (bands at 1,050 k-points) on 16 vCPUs (AMD EPYC), summing to 50 s.", "BoltzTraP2, band interpolation and Boltzmann transport, 4 runs (6 atoms, 6 bands): from 4 s (72 irreducible k-points) to 13 s (1,050 irreducible k-points) on 4 vCPUs (AMD EPYC), summing to 30 s.", "Together these used 17 vCPU-minutes."]}}